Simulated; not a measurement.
{"formula": "SiO2", "space_group": "P4_12_12", "property": "lattice thermal conductivity", "of": {"temperature_K": 600}, "method": {"name": "the phonons' Boltzmann equation with three-phonon, four-phonon and isotope scattering, and wave-like tunnelling between branches, on forces from r²SCAN", "program": "The DFT code, phono3py 4.13 and FourPhonon 1.3, with our own scripts for the force constants", "known_error": "In our tests near 300 K, some in PBEsol, crystals that were too anharmonic for this method or had imaginary modes came out at 0.3 to 4 times the measured value."}, "notes": ["Wavevectors q are in the reciprocal axes of the conventional cell.", "The remaining notes are on the crystal's structure and ground state.", "A real form can lie above another if it is made at high pressure or temperature. DFT can also misrank two forms, as r²SCAN puts rutile above anatase, and hcp Co above bcc.", "The gap in r²SCAN is typically 20 to 30% too narrow, by our tests."], "caution": "Some of these results are doubtful; see the notes after them.", "structure": {"cell": {"a": 4.982, "c": 6.921}, "sites": [["Si", "4a", 0.1979, 0.1979, 0], ["O", "8b", 0.1086, 0.7617, 0.4311]], "relaxed_in": "r²SCAN", "starting_structure": "a calculated one from the Materials Project"}, "values": {"conductivity_W_per_m_K": null}, "ground_state": {"method": "r²SCAN", "program": "dft", "energy_above_hull_meV_per_atom": 7, "magnetic_order": "none"}, "notes_on_the_results": {"notes": ["The conductivity isn't settled, since the calculation gives its phonons a mean width of 12.5% of their frequencies, which is too wide for the method, whose limit is 8%. That width may be the method's error, since the crystal has stiff bonds, with phonons up to 1244 cm⁻¹, and where such bonds swing, as in a molecular ion, this method can overstate four-phonon scattering. Without four-phonon scattering, whose calculated rates are unsure once they are so high, the mean width would be 4.3%. The fitted force constants give no imaginary phonon.", "The solution itself came to 2.91 W/(m K), as a mean over directions. That and the figures below may be far off, and count as no values. In our tests, crystals that were too anharmonic mostly came out at 0.4 to 0.9 times their measured conductivities, but CuI at 4 times. The force constants were fitted to the forces in 118 randomly displaced supercells, with Born charges found by perturbation theory with r²SCAN.", "By direction, the solution came to 3.03 W/(m K) in the plane of a and b, and 2.67 along c.", "The heat capacity is 2.40 MJ/(m³ K). In displacements as large as classical thermal motion's, the cubic forces are 17% of the harmonic ones. The strongest bonds set that figure, which says little of a loosely held atom. Over all the modes, most of which carry little heat, the phonons' widths are on average 12.5% of their frequencies, and would be 4.3% without four-phonon scattering. Four-phonon collisions make 43% of the scattering of those that carry the heat.", "Half of the heat is carried by phonons below 197 cm⁻¹, and nine tenths below 649, in a spectrum that reaches 1244 and whose widest gap runs from 829 to 1081. Half is carried by free paths of over 1.1 nm, in modes that hold 10% of the heat capacity. Half is carried by phonons that are faster than 4.2 km/s, and half by those that live longer than 0.29 ps. These medians follow whichever modes still carry the heat, so more scattering can raise them.", "By frequency, in steps of 100 cm⁻¹ from zero, the shares of the heat are 33, 18, 16, 9, 6, 7, 6 and 4%, with 1% above 800. By branch, counted from the lowest at each wavevector, the first 6 carry 5, 7, 24, 6, 5 and 5%, and the other 30 together 49%.", "These are the 8 modes with the largest shares of the heat on this mesh of 847 wavevectors, each with its number of equivalent wavevectors, its frequency, speed and lifetime, and their joint share: branch 3 at q = (1/11, 0, 0), ×4, 34 cm⁻¹, 5.5 km/s, 12 ps, 4.3%; branch 3 at q = (1/11, 0, 1/7), ×8, 59 cm⁻¹, 6.4 km/s, 2.6 ps, 2.3%; branch 3 at q = (1/11, 1/11, 0), ×4, 42 cm⁻¹, 4.9 km/s, 8.3 ps, 2.0%; branch 3 at q = (0, 0, 1/7), ×2, 41 cm⁻¹, 5.8 km/s, 8.0 ps, 1.8%; branch 3 at q = (1/11, 1/11, 1/7), ×8, 49 cm⁻¹, 4.8 km/s, 2.8 ps, 1.2%; branch 3 at q = (2/11, 1/11, 1/7), ×16, 73 cm⁻¹, 6.5 km/s, 0.88 ps, 1.2%; branch 3 at q = (2/11, 1/11, 0), ×8, 61 cm⁻¹, 4.7 km/s, 3.0 ps, 1.1%; branch 3 at q = (2/11, 0, 0), ×4, 67 cm⁻¹, 5.2 km/s, 3.1 ps, 0.7%. The modes nearest Γ also stand for the longer waves that the mesh misses, so their shares, and those of the lowest frequencies, depend on the mesh. The four-phonon rates are sampled at random, so the lifetime and share of a mode that is scattered mostly that way can be far off.", "It would be 95% higher without four-phonon scattering, the same with one isotope of each element, and 1% lower by relaxation times, which treat every collision as resisting the flow. The rise without four-phonon scattering is more than those collisions' share suggests, partly since it rests on modes with little other scattering, which are sampled coarsely. Tunnelling between modes gives 40% of it, or 1.2 W/(m K), which is left out of the shares of the heat above. Our own correction for the longest sound waves, which phono3py's mesh samples poorly, gives 3% of the conductivity. In grains of 100 nm, whose walls scatter every phonon, it is 2.81 W/(m K), or 97% as much. Of the heat in those grains, tunnelling aside, half is carried below 211 cm⁻¹ and nine tenths below 653, and the lowest three branches carry 32%. With the bulk crystal's tunnelling, the conductivity within such a grain is 2.92 W/(m K) along a, 2.92 along b and 2.59 along c. Tunnelling isn't calculated again for the mean values without four-phonon scattering, with one isotope of each element and in grains, but is held at 1.2 W/(m K).", "By the fitted force constants, the lowest optical mode at Γ is 50 cm⁻¹, moving the atoms mostly perpendicular to c, with 98% of its kinetic energy on O; and the lowest mode of the waves that double the cell, at M, is 39 cm⁻¹, with 76% of its kinetic energy on O and 24% on Si. Under 40 cm⁻¹ the fit can be off by tens of cm⁻¹, and can hide a weak instability.", "At 600 K its phonons are strongly damped. Heat then also shifts their frequencies, which is left out, and can change the value by a third or more. The widths and the four-phonon share may be too high, and the conductivity too low, since the crystal has stiff bonds, with phonons up to 1244 cm⁻¹, and where such bonds swing, as in a molecular ion, this method can overstate four-phonon scattering.", "A separate calculation of its harmonic spectrum, by frozen waves, found no imaginary mode at its own wavevectors.", "The remaining notes are on the crystal's structure and ground state.", "The crystal's relaxation began in space group P2_12_12_1 with 24 atoms in the primitive cell, and ended within 0.03 Å of the higher symmetry of space group P4_12_12.", "The crystal lies 7 meV per atom above another structure of this formula, a measured one (COD 9005017) in space group P3_221."]}, "run_times": {"this_property": ["Drawing of randomly displaced supercells: 2 s on 4 vCPUs (AMD EPYC).", "r²SCAN single point, 78 runs: from 8 s (36 atoms, 6 k-points) to 24 s (48 atoms, 2×2×2 k-mesh) on 4 vCPUs (AMD EPYC), summing to 18 min.", "r²SCAN single point, 44 runs (60 atoms): from 6 s (6 k-points) to 14 s (2×2×2 k-mesh) on 16 vCPUs, summing to 6.4 min.", "r²SCAN DFPT permittivity and Born charges with their ground state (12 atoms, 64 k-points, further k-points of its own for the field's response): 7 s on 16 vCPUs (AMD EPYC).", "phono3py and FourPhonon, phonon Boltzmann transport with three-phonon scattering and randomly sampled four-phonon processes, after a fit of force constants to given forces (12 atoms, 847 three-phonon q-points): 5.2 min on 16 vCPUs (AMD EPYC).", "Together these used 4.3 vCPU-hours."]}}